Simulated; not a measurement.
{"formula": "Ga2AsP", "space_group": "P-4m2", "property": "Pockels effect", "method": {"name": "r²SCAN perturbation theory for χ⁽²⁾, the Raman tensors, the Born charges and the vibrations at Γ, in a clamped cell at 0 K and at low optical frequency", "program": "The DFT code, with our own scripts for combining those by Veithen, Gonze and Ghosez's formula", "known_error": "In our tests on ten bulk crystals with gaps over 1.5 eV in r²SCAN, a main entry was typically 16% from the measured one and 0.6 to 1.3 times it, but three or four times off against films of AlN and GaN, and other entries were rougher."}, "notes": ["r is in Voigt's notation, with x, y and z along a, b and c. Symmetry gives the entries that aren't listed, and all change sign in the inverted crystal.", "Each largest value is over all polarisations of the light and directions of the field. The field's sense, which isn't given, is the one that makes r positive, and its parts' signs follow that.", "A field E changes the refractive index n by −n³rE/2.", "The remaining notes are on the crystal's structure and ground state.", "The gap in r²SCAN is typically 20 to 30% too narrow, by our tests."], "values": {"largest_r_pm_per_V": 2.03, "largest_n3r_pm_per_V": 67.2, "largest_n3r_over_the_permittivity_along_the_field_pm_per_V": 5.44, "of_the_largest_r": {"light_polarised": "at θ = 55° from z and φ = 0° from x", "field": "at θ = 55° from z and φ = 0° from x", "electrons_part_pm_per_V": 2.81, "ions_part_pm_per_V": -0.78, "clamped_permittivity_along_the_field": 12.3, "vibrations_that_give_most": [{"frequency_cm-1": 347, "part_pm_per_V": -0.29, "kinetic_energy": "75% on P and 25% on Ga"}, {"frequency_cm-1": 265, "part_pm_per_V": -0.23, "kinetic_energy": "52% on As and 47% on Ga"}, {"frequency_cm-1": 350, "part_pm_per_V": -0.13, "kinetic_energy": "82% on P and 18% on Ga"}]}, "r_pm_per_V": {"r51": -1.76, "r13": -1.75}, "electrons_parts_pm_per_V": {"r51": -2.43, "r13": -2.44}, "ions_parts_pm_per_V": {"r51": 0.67, "r13": 0.69}, "refractive_indices_for_light_polarised": {"across c": 3.21, "along c": 3.214}}, "structure": {"cell": {"a": 3.929, "c": 5.559}, "sites": [["Ga", "2g", 0, 0.5, 0.2585], ["As", "1a", 0, 0, 0], ["P", "1c", 0.5, 0.5, 0.5]], "relaxed_in": "r²SCAN", "starting_structure": "an ordered model of a disordered alloy, made by putting other elements into a structure from the Materials Project or the Crystallography Open Database and relaxing it with the learned potential PET-OMat"}, "ground_state": {"method": "r²SCAN", "program": "dft", "energy_above_hull_meV_per_atom": 8, "magnetic_order": "none"}, "notes_on_the_results": {"notes": ["The electrons' response keeps r²SCAN's own gap, which is about 1.5 eV on its k-mesh, though a mesh can miss the band edges. The cell is clamped, as above its acoustic resonances, so the part that a piezoelectric strain adds is left out.", "The product n³r is largest for about the same light and field as r.", "The ratio of n³r to the clamped permittivity along the field is largest for about the same light and field as r."]}, "run_times": {"this_property": ["r²SCAN DFPT Raman tensors and χ⁽²⁾ with their ground state (4 atoms, 144 k-points, 1,960-point k-mesh for the density and further k-points of its own for the field's response): 2.4 min on 16 vCPUs (AMD EPYC).", "r²SCAN DFPT Γ-point phonons, permittivity and Born charges with their ground state (4 atoms, 245 k-points, 1,183-point k-mesh for the density and further k-points of its own for the field's response): 41 s on 4 vCPUs (AMD EPYC).", "Together these used 41 vCPU-minutes."]}}